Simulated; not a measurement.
{"formula": "AgBSe2", "space_group": "C2/c", "property": "surface energy and band edges", "of": {"face": "(0 2 1)", "termination": "B, with Ag at 0.32 Å beneath it as cut"}, "method": {"name": "r²SCAN+rVV10 on a slab", "program": "dft"}, "notes": ["The cut breaks 3.9 B–Se (2.07 Å) bonds per nm², besides 7.8 Ag–Se (3.24 to 3.27 Å) and 2.0 Ag–Ag (2.85 Å) contacts, for the two new faces together.", "The slab is bare and stoichiometric. A learned potential (PET-OMat) chose its cut and starting positions, from which r²SCAN+rVV10 relaxed it.", "The remaining notes are on the crystal's structure and ground state.", "r²SCAN+rVV10 puts Cu's and Ag's filled d levels too high, so such a compound's gap is typically 0.6 to 1.1 eV too narrow, and can close."], "caution": "Some of these results are doubtful; see the notes after them.", "values": {"surface_energy_J_per_m2": null, "ionisation_energy_eV": null, "electron_affinity_eV": null}, "structure": {"cell": {"a": 8.264, "b": 8.425, "c": 5.49, "beta": 124.55}, "sites": [["Ag", "4e", 0, 0.0447, 0.25], ["B", "4e", 0, 0.492, 0.25], ["Se", "8f", 0.16, 0.3693, 0.6454]], "relaxed_in": "r²SCAN+rVV10", "starting_structure": "a calculated one from the Alexandria database", "slab": {"atoms": 32, "thickness_A": 12.3, "surface_cell": {"a": 8.26, "b": 6.26, "gamma": 80.6}}}, "ground_state": {"method": "r²SCAN+rVV10", "program": "dft", "energy_above_hull_meV_per_atom": 86, "magnetic_order": "none"}, "notes_on_the_results": {"notes": ["More than 3.5 Å below the face, neighbouring atoms move 2.2 Å against each other as the slab relaxes, so it may no longer be a piece of this crystal. So its figures are unreliable, and none is given as a value.", "The remaining notes are on the crystal's structure and ground state.", "The crystal's relaxation moved far from the starting structure.", "Another structure of this formula, one built by analogy with a form of CuBSe₂, in space group I-42d, lies 41 meV per atom below the crystal."], "on_the_method": {"known_error": "None applies, since it gives no value."}}, "run_times": {"this_property": ["The learned potential PET-OMat, first guess at the structure, which DFT may not use (8 atoms): 10 s on 4 vCPUs (AMD EPYC).", "The learned potential PET-OMat, screening and relaxations of candidate slabs, 3 runs (at most 128 atoms): from 46 s (1 face) to 4.9 min (12 faces) on 16 vCPUs (AMD EPYC), summing to 7.5 min.", "r²SCAN+rVV10 relaxation in a fixed cell, 6 runs (cell with vacuum): from 13 s (24 atoms, 9 k-points, 5 steps) to 77 s (32 atoms, 6 k-points, 19 steps) on 16 vCPUs (AMD EPYC), summing to 4.1 min.", "r²SCAN+rVV10 single point, 5 runs: from 9 s (8 atoms, 72 k-points) to 24 s (24 atoms, 12 k-points, cell with vacuum) on 4 vCPUs (AMD EPYC), summing to 68 s.", "r²SCAN+rVV10 single point, 5 runs (12 k-points, cell with vacuum): from 15 s to 34 s (both of those: 40 atoms) on 16 vCPUs (AMD EPYC), summing to 1.9 min.", "r²SCAN+rVV10 single point with band energies (40 atoms, 12 k-points, bands at 29 k-points, cell with vacuum): 45 s on 16 vCPUs (AMD EPYC).", "r²SCAN+rVV10 single point with band energies, 2 runs (8 atoms, bands at 1 k-point): 7 s (45 k-points) and 9 s (100 k-points) on 4 vCPUs (AMD EPYC).", "HSE06 single point with band energies (8 atoms, 100 k-points, bands at 5 k-points): 24 s on 16 vCPUs (AMD EPYC).", "HSE06 single point (24 atoms, 6 k-points, cell with vacuum): 39 s on 16 vCPUs (AMD EPYC).", "Together these used 4.2 vCPU-hours.", "These runs were for 5 cuts of its faces together."]}}